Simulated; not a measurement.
{"formula": "Cu2ZnSiS4", "space_group": "Pmn2_1", "property": "electronic permittivity and Born charges", "method": {"name": "HSE06 perturbation theory, with the ions held, on the structure from r²SCAN", "program": "dft", "known_error": "In our tests of HSE06 on 19 crystals without moments, the electronic permittivity was typically 2% from the measured one, and at worst 35% too low."}, "notes": ["The indices and the reflectance, at normal incidence, hold well below the gap and above the vibrations, and the polarisability is by Clausius and Mossotti's relation. A single permittivity is a mean over directions, and the single index and the reflectance follow from the mean electronic permittivity. The principal indices are listed lowest first, and the birefringence is their spread.", "Tensors have x along a and y in the plane of a and b, and a Born tensor is that of the atom at its site's listed position, with a row for each direction of the field. An element's sites are numbered in the structure's order.", "The structure's stability wasn't tested in HSE06.", "The remaining notes are on the crystal's structure and ground state.", "r²SCAN puts Cu's and Ag's filled d levels too high, so such a compound's gap is typically 0.6 to 1.1 eV too narrow, and can close."], "structure": {"cell": {"a": 7.311, "b": 6.411, "c": 6.116}, "sites": [["Cu", "4b", 0.248, 0.1718, 0], ["Zn", "2a", 0, 0.3482, 0.4907], ["Si", "2a", 0, 0.6703, 0.9897], ["S", "2a", 0, 0.3554, 0.8739], ["S", "2a", 0, 0.6803, 0.3405], ["S", "4b", 0.2371, 0.8341, 0.8712]], "relaxed_in": "r²SCAN", "starting_structure": "a measured one from the Crystallography Open Database"}, "values": {"electronic_permittivity": 5.99, "refractive_index": 2.45, "principal_refractive_indices": [2.411, 2.445, 2.484], "birefringence": 0.073, "reflectance_below_the_gap": 0.176, "electronic_polarisability_Å3_per_formula_unit": 21.4, "electronic_permittivity_tensor": [[5.81, 0, 0], [0, 5.98, 0], [0, 0, 6.17]], "born_charges_e": [{"site": "Cu", "mean": 0.67, "tensor": [[0.63, -0.05, -0.03], [-0.02, 0.71, -0.04], [0.01, 0.01, 0.69]]}, {"site": "Zn", "mean": 2.1, "tensor": [[2.28, 0, 0], [0, 1.84, 0.08], [0, -0.19, 2.18]]}, {"site": "Si", "mean": 2.87, "tensor": [[2.88, 0, 0], [0, 2.71, -0.03], [0, 0.04, 3.02]]}, {"site": "S1", "mean": -1.6, "tensor": [[-0.96, 0, 0], [0, -1.99, -0.51], [0, -0.44, -1.86]]}, {"site": "S2", "mean": -1.59, "tensor": [[-0.97, 0, 0], [0, -1.43, 0.25], [0, 0.32, -2.38]]}, {"site": "S3", "mean": -1.56, "tensor": [[-2.24, -0.21, 0.14], [-0.16, -1.28, 0.24], [0.17, 0.19, -1.17]]}]}, "ground_state": {"method": "r²SCAN", "program": "dft", "energy_above_hull_meV_per_atom": 0, "magnetic_order": "none"}, "notes_on_the_results": {"notes": ["The field's k-mesh was a little too coarse. So the response is corrected by two thirds of the change that r²SCAN shows from that mesh to a converged one, since HSE06's electronic permittivity changed by about that share in our tests. Uncorrected, its mean is 5.89."]}, "run_times": {"this_property": ["HSE06 single point (16 atoms, 3×3×3 k-mesh): 38 s on 16 vCPUs (AMD EPYC).", "HSE06 DFPT permittivity and Born charges with their ground state (16 atoms, 3×3×3 k-mesh): 8.5 min on 16 vCPUs (AMD EPYC).", "r²SCAN DFPT permittivity and Born charges with their ground state, 2 runs (16 atoms): 1.8 min (3×3×3 k-mesh) and 7.2 min (54 k-points, 360-point k-mesh for the field's response in a reduced basis) on 16 vCPUs.", "Together these used 4.9 vCPU-hours."]}}